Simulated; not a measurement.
{"formula": "BaAl2Si3O4N4", "space_group": "Cmc2_1", "property": "surface energy and band edges", "of": {"face": "(1 3 0)", "termination": "AlON2, with Si at 0.46 Å beneath it as cut"}, "method": {"name": "r²SCAN on a slab, with HSE06 for the band edges that are marked so", "program": "dft", "known_error": "In our tests on ten faces, ionisation energies were on average 0.4 eV off in HSE06 and 0.8 in r²SCAN, and up to 1.1 and 1.7 too low (MgO), and seven faces' affinities 0.3 and 0.4 eV off on average, and up to 0.9 and 1.2; the surface energy is untested."}, "notes": ["The band edges are the crystal's own, and leave out the face's states in the gap.", "The slab is bare and stoichiometric. A learned potential (PET-OMat) chose its cut and starting positions, from which r²SCAN relaxed it, with its middle held. A reconstruction may have been missed.", "The remaining notes are on the crystal's structure and ground state.", "The gap in r²SCAN is typically 20 to 30% too narrow, by our tests."], "caution": "Some of these results are doubtful; see the notes after them.", "structure": {"cell": {"a": 5.729, "b": 13.524, "c": 9.508}, "sites": [["Ba", "4a", 0, 0.0165, 0], ["Al", "4a", 0, 0.2873, 0.0377], ["Al", "4a", 0, 0.4736, 0.2541], ["Si", "4a", 0, 0.298, 0.4853], ["Si", "8b", 0.2445, 0.3265, 0.7606], ["O", "4a", 0, 0.4068, 0.4104], ["O", "4a", 0, 0.4068, 0.1016], ["O", "8b", 0.2494, 0.0502, 0.2592], ["N", "4a", 0, 0.2081, 0.35], ["N", "4a", 0, 0.2874, 0.8446], ["N", "8b", 0.246, 0.2893, 0.5881]], "relaxed_in": "r²SCAN", "starting_structure": "a calculated one from the Open Quantum Materials Database", "slab": {"atoms": 140, "thickness_A": 17.7, "surface_cell": {"a": 9.51, "b": 10.93, "gamma": 90.0}}}, "values": {"surface_energy_J_per_m2": 1.72, "ionisation_energy_eV": 6.01, "electron_affinity_eV": 1.97, "ionisation_energy_hse06_eV": 6.62, "electron_affinity_hse06_eV": 1.67, "gap_at_face_eV": 3.15, "filled_surface_states_above_valence_top_eV": 0.14, "empty_surface_states_below_conduction_bottom_eV": 0.74, "tensile_surface_stress_averaged_over_directions_N_per_m": 0.1, "outer_atoms_move_out_from_slab_middle_A": {"N": {"least": -0.21, "greatest": -0.1}, "O": -0.11, "Al": -0.36}}, "ground_state": {"method": "r²SCAN", "program": "dft", "energy_above_hull_meV_per_atom": 0, "magnetic_order": "none"}, "notes_on_the_results": {"notes": ["The surface stress isn't converged with thickness: a thinner slab gives -0.3 N/m.", "The cut breaks 3.8 Ba–N (3.12 to 3.36 Å), 1.9 Al–N (1.85 Å), 1.9 Al–O (1.77 Å), 1.9 Ba–O (3.16 Å), 1.9 Si–N (1.76 Å) and 1.9 Si–O (1.67 Å) bonds per nm², besides 1.9 Ba–O (3.37 Å) contacts, for the two new faces together."]}, "run_times": {"this_property": ["The learned potential PET-OMat, first guess at the structure, which DFT may not use (28 atoms): 23 s on 4 vCPUs (Intel Xeon).", "The learned potential PET-OMat, screening and relaxations of candidate slabs, 4 runs: from 3.4 min (at most 128 atoms, 1 face) to 14 min (at most 128 atoms, 12 faces) on 16 vCPUs, summing to 32 min.", "r²SCAN relaxation in a fixed cell, 7 runs (cell with vacuum): from 41 s (56 atoms, 6 k-points, 6 steps) to 13 min (168 atoms, 12 k-points, 7 steps) on 16 vCPUs (Intel Xeon), summing to 27 min.", "r²SCAN single point, 16 runs: from 14 s (56 atoms, 20 k-points) to 12 min (168 atoms, 25 k-points, cell with vacuum) on 16 vCPUs, summing to 43 min.", "r²SCAN single point, 3 runs (28 atoms): from 13 s (45 k-points) to 15 s (42 k-points) on 4 vCPUs (AMD EPYC), summing to 43 s.", "r²SCAN single point with band energies, 3 runs (cell with vacuum): from 46 s (84 atoms, 9 k-points, bands at 14 k-points) to 22 min (168 atoms, 25 k-points, bands at 14 k-points) on 16 vCPUs, summing to 26 min.", "r²SCAN single point with band energies, 2 runs (28 atoms, bands at 1 k-point): 10 s (32 k-points) and 11 s (24 k-points) on 4 vCPUs (AMD EPYC).", "HSE06 single point with band energies (28 atoms, 24 k-points, bands at 1 k-point): 31 s on 16 vCPUs (Intel Xeon).", "HSE06 single point, 3 runs (4 k-points, cell with vacuum): from 95 s (56 atoms) to 6.8 min (112 atoms) on 16 vCPUs (Intel Xeon), summing to 12 min.", "Together these used 38 vCPU-hours.", "These runs were for 4 cuts of its faces together."]}}